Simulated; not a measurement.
{"formula": "SrTiO3", "space_group": "R-3c", "property": "point defect", "of": {"defect": "interstitial Sr"}, "method": {"name": "HSE06 supercell at one k-point, with the atoms held where r²SCAN left them after a search in PBEsol, and corrected for its size", "program": "VASP 6.6.1, with our DFT code for the band gap and the permittivities, and pydefect 0.10.1 for the correction", "known_error": "This sort of defect wasn't checked systematically, but donors' levels deeper than 0.1 eV were 0.3 eV from measured ones on average, and anion vacancies' 0.5 eV."}, "notes": ["Only its likeliest places were calculated, so a lower one may have been missed. Only the nearest neighbours are listed, so longer bonds may be left out.", "A shallow level's depth isn't the hybrid's own, since the model takes its mass and permittivity from the study in r²SCAN. In such a compound of Ti, HSE06's gap may be too wide as well as too narrow, and the levels' depths err with it.", "The remaining notes are on the crystal's structure and ground state.", "The gap in r²SCAN is typically 20 to 30% too narrow, by our tests."], "caution": "Some of these results are doubtful; see the notes after them.", "values": {"host_band_gap_eV": 3.4, "stable_charges": null, "transition_levels": [{"charges": "+2/+1", "above_valence_band_eV": 3.4, "below_conduction_band_eV": 0.0, "kind": "shallow donor"}, {"charges": "+1/0", "above_valence_band_eV": 3.4, "below_conduction_band_eV": 0.0, "kind": "shallow donor"}]}, "structure": {"cell": {"a": 5.526, "c": 13.518}, "sites": [["Sr", "6a", 0, 0, 0.25], ["Ti", "6b", 0, 0, 0], ["O", "18e", 0.4815, 0, 0.25]], "relaxed_in": "r²SCAN", "starting_structure": "a calculated one from the Open Quantum Materials Database"}, "ground_state": {"method": "r²SCAN", "program": "our DFT code", "energy_above_hull_meV_per_atom": 0, "magnetic_order": "none"}, "notes_on_the_results": {"notes": ["By its imaginary polar vibration the perfect crystal would distort at 0 K, and these numbers are for the undistorted form.", "Charges from +2 to 0 were calculated, in a supercell of 60 atoms whose images lie 9.6 Å apart. There, at one mean-value k-point, away from Γ, VASP relaxed six defect structures with PBEsol, and then, with r²SCAN, the best at each charge that the defect held. A relaxation stops, often at its first step in the second functional, once it is predicted to gain under 4 meV more in the first or 8 meV in the second, and that gain is counted. One that runs out of steps may have up to 50 meV left. The size correction (after Kumagai and Oba) uses a static permittivity taken as over 200. In our DFT code's perturbation theory with r²SCAN a polar vibration is imaginary, at 92i cm⁻¹, so the crystal has no static permittivity of its own, and that vibration is taken as real and very soft.", "VASP then ran HSE06 on two of the defect's structures and on the perfect cell, with the atoms held. Those are the states that were stable in r²SCAN or might become so, and the hybrid hasn't tested any other charge. The valence-band top is the perfect cell's highest level, moved by r²SCAN's step from its k-point to the true top, and the gap of 3.4 eV is HSE06's by our DFT code.", "The study in r²SCAN has these doubts. A separate search, for the crystal's doping limits, found this defect lower, with a formation energy at the valence-band top of −0.68 eV at a charge of +3. So which charges are stable isn't settled, nor is any level or energy that this undercuts. The hybrid ran only on its structures, so a level beside a charge of +3 isn't settled here either.", "As the Fermi level rises through the gap, the defect's charge seems to go from +2 to +1, then 0. (+2/+1) is shallow: no deeper state of its electron was found, and a hydrogen-like model with a calculated band mass of 0.86 free-electron masses binds it by under 0.01 eV. (+1/0) is shallow: no deeper state of its electron was found, and a hydrogen-like model with a calculated band mass of 0.86 free-electron masses binds it by under 0.01 eV. No negative state was found to be stable in the gap.", "Counting from the valence-band top, the study from r²SCAN's energies, in the same gap, has (+2/+1) shallow, under 0.01 eV from the conduction-band bottom by a hydrogen-like model; (+1/0) shallow, under 0.01 eV from the conduction-band bottom by a hydrogen-like model.", "At a charge of +2, it has 6 O at 2.26 to 2.73 Å and 1 Sr at 2.45 Å, and one Sr atom has moved 1.2 Å away from it.", "In HSE06 some of the charge is in a band at a charge of +1, so that state is left out.", "No run was made at a negative charge, since the search stops where PBEsol shows no level of the defect's own for more electrons, so such a state isn't ruled out.", "These further numbers aren't settled. A state at a charge of +1 isn't counted, since some of the charge is in a band. If it is counted, then by HSE06's own states, at +2 and +1, (+2/+1) lies 0.21 eV inside the conduction band. The energy of so spread an electron depends on the cell. At its one k-point, the perfect crystal's lowest empty level lies 0.35 eV above the conduction-band bottom, and the electron gains up to 0.18 eV by exchange with itself."]}, "run_times": {"this_property": ["Our DFT code, r²SCAN single point, 2 runs (10 atoms): 6 s (4×4×4 k-mesh) and 6 s (7×7×7 k-mesh) on 4 vCPUs (AMD EPYC).", "Our DFT code, HSE06 single point (10 atoms, 4×4×4 k-mesh): 10 s on 16 vCPUs (AMD EPYC).", "Our DFT code, r²SCAN single point with band energies (10 atoms, 243 k-points, bands at 4 k-points): 7 s on 4 vCPUs (AMD EPYC).", "Our DFT code, r²SCAN DFPT Γ-point phonons, permittivity and Born charges with their ground state (10 atoms, 5×5×5 k-mesh, further k-points of its own for the field's response): 19 s on 16 vCPUs (AMD EPYC).", "pydefect, finite-size charge corrections, 9 runs: 2 to 4 s each on 4 vCPUs, summing to 27 s.", "Its runs, timed or not, include those on the perfect crystal, and the semilocal search for the defect's structures."]}}